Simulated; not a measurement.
{"film": "amorphous CaMgSi₂O₆", "guest": "Re", "charge": "+2", "method": "Plane-wave PAW DFT in our DFT code, at Γ, in fixed periodic cells with one added atom of the guest. Many starts were proposed by a learned potential, and r²SCAN found every structure here, with a cutoff of 330 eV, coarse grids and a held total spin. Energies are single points at those structures, with a free spin and the program's search for lower electronic states, in r²SCAN, r²SCAN+rVV10 and PBEsol at 570 eV, and in HSE06 and DD-PBE0 at 510 eV. (The cutoffs are smooth, and the program's warnings quote their upper ends, 10% higher.) Another method may prefer another site, spin or path than r²SCAN's. DD-PBE0 is PBE0 with 1/ε∞ of exact exchange, here 0.38. A full shell with a wide gap was tested for a magnetic state only in r²SCAN. There is no spin–orbit coupling, and no thermal or zero-point term. A cell's highest filled and lowest empty Kohn–Sham levels are given where they lie at the guest, shifted for its images, which can put them outside the gap.", "cells": "The film is modelled by 6 periodic cells, with no surface, which were chosen from 8 for a low energy, a wide gap and few dangling bonds. First the learned potential PET-MAD-S 1.6 quenched them from the melt at a median rate of about 70 K/ps, with springs to keep hot anions from pairing. r²SCAN, in an earlier build of our DFT code, then aged each by keeping whichever of over 100 local disturbances lowered it, and r²SCAN+rVV10 relaxed it to zero stress. This record uses 2 of them.", "check_against_measurements": "This film and charge haven't been checked. In the method's main check, which it missed, singly charged ions' barriers in SiO₂ and As₂Se₃ were about a quarter too low. Six looser comparisons were from 56% too low to 31% too high, and four disputed or doubtful measurements were missed by factors of 2 to 9.", "known_errors": "Cells' barriers scatter by a median 21% of their mean. A missed chain leaves a barrier too high, and a missed site too low. Searched twice as hard from another seed, 11 barriers under 2.8 eV moved by a mean of 7% (37% at worst). Higher ones are usually too high: 11 moved by a mean of 12% (39% at worst), mostly downwards. The RPA, at r²SCAN's structures, differed from 113 full shells' barriers by a mean of 4%, and VASP's r²SCAN from 14 barriers by 1%. In cells four times as large, 9 barriers at charge +1 moved by a mean of 1.4%, and 3 other saddles weren't found again. Real films have rarer and deeper traps, and other defects, than a few small cells do.", "film_alone": {"atoms_in_a_cell": {"Ca": 11, "Mg": 11, "O": 66, "Si": 22}, "density_g_per_cm3": 2.88, "r²SCAN_permittivity_at_Γ_as_a_median_of_three_cells": {"static": 7.91, "optical": 2.63}, "gap_at_Γ_eV": {"r²SCAN": 4.8, "r²SCAN+rVV10": 4.7, "PBEsol": 4.13, "HSE06": 5.9, "DD-PBE0": 7.95}}, "definitions": "A cell's barrier is the highest top on the lowest chain of hops found that takes the guest from its lowest site to a site at least 10 Å away, and counts from the lowest site. The search, in r²SCAN, pulled the guest from the low sites in many directions, ran elastic bands between some of them, converged the saddles that mattered, and relaxed to both sides of each. The other methods were run only at the first site and r²SCAN's one or two highest tops, so they can miss their own highest. It's that atom's own barrier, with no field and no other defect. The charge is the whole cell's, and the barrier has no correction for its images. The film's strain energy is that of its atoms as they stand, with the guest taken away, over the untouched film. Its lasting change compares the last site with the first, each emptied and relaxed. Two of the film's atoms count as bonded up to 0.33 Å over their covalent radii's sum, unless both are Si, Ge, B or P and they share two or more N, O or C neighbours. A bond is listed as broken or made only if their distance also changes by over 0.5 Å, and a metal's contacts with metals, Si or Ge aren't listed.", "this_charge's_mean_energy_over_the_stablest_at_mid-gap_eV": {"r²SCAN": 0.0, "HSE06": 0.35}, "methods_spread_percent_of_r²SCAN's": 4, "methods_agree_on_the_cells'_order": true, "rates": {"about": "log₁₀ of the rate a second of such a move, from each method's mean barrier, with an assumed prefactor of 10¹³ a second, no field, and the film and the charge unchanged. An error of 0.2 eV is 1.5 powers of ten at 400 °C.", "100 °C": {"r²SCAN": -31.7, "r²SCAN+rVV10": -31.7, "PBEsol": -29.9, "HSE06": -31.4, "DD-PBE0": -31.4, "r²SCAN's_slowest_and_fastest_cells": [-35.7, -27.7]}, "400 °C": {"r²SCAN": -11.8, "r²SCAN+rVV10": -11.8, "PBEsol": -10.8, "HSE06": -11.6, "DD-PBE0": -11.6, "r²SCAN's_slowest_and_fastest_cells": [-14.0, -9.6]}}, "by_cell": {"cell 1": {"search": "10 paths that a learned potential proposed, 317 pulls and 19 bands met 288 sites and 61 converged saddles, in 18,590 force calls, of which the last 2,426 gained little or nothing.", "r²SCAN": {"lowest_site": {"film's_bonds_changed": {"broken": {"Ca–O": 7, "Mg–O": 2}, "made": {"Ca–O": 7, "Mg–O": 1}}, "neighbours_Å": "O 2.03, O 2.04, O 2.04, O 2.09, Ca 3.64", "guest's_Bader_charge_e": 1.23, "cell's_moment_μB": 3.0, "guest's_Hirshfeld_moment_μB": 2.4, "highest_filled_level": {"over_the_film's_valence_edge_eV": 1.64, "share_on_the_guest": 0.62}, "lowest_empty_level": {"over_the_film's_valence_edge_eV": 3.49, "share_on_the_guest": 0.66}, "film's_strain_energy_eV": 4.61, "atoms_within_3.6_Å_of_the_guest_xyz": "O 1.87 -0.53 0.58; O 0.68 1.91 -0.24; O -0.75 -1.84 0.43; O -1.99 0.59 0.27; Mg -1.30 -0.93 2.44; O 0.54 0.08 2.90; Si 1.91 -0.48 2.26; Ca -1.12 2.16 1.88; Ca 0.46 1.60 -2.71; O -0.42 -0.43 -3.33; Si -3.30 0.53 -0.73; Si -0.64 -3.46 0.44; O -2.85 -0.24 -2.10"}, "highest_top": {"distance_from_the_lowest_site_Å": 9.1, "film's_bonds_changed_since_then": {"broken": {"Ca–O": 7, "Mg–O": 2}, "made": {"Ca–O": 5, "Mg–O": 2}}, "neighbours_Å": "O 2.06, O 2.07, O 2.14, O 2.34, O 2.55", "guest's_Bader_charge_e": 1.26, "cell's_moment_μB": 3.0, "guest's_Hirshfeld_moment_μB": 2.42, "highest_filled_level": {"over_the_film's_valence_edge_eV": 1.8, "share_on_the_guest": 0.7}, "lowest_empty_level": {"over_the_film's_valence_edge_eV": 3.1, "share_on_the_guest": 0.71}, "film's_strain_energy_eV": 3.18, "atoms_within_3.6_Å_of_the_guest_xyz": "O -1.25 0.60 -1.51; O -0.60 1.52 1.27; O 1.56 -0.84 -1.19; O 0.35 -1.96 1.24; O 1.99 1.33 0.88; Si 0.87 2.53 1.12; Si -1.16 -0.44 -2.74; Si 0.92 -2.18 -1.87; O -0.58 -1.89 -2.33; Ca -2.02 -1.99 1.39; Si -0.74 1.00 2.92; Mg 3.19 -0.28 0.04; O -1.53 -0.40 3.06; Si 1.24 -3.22 0.73; O 0.74 3.45 -0.19"}, "hops": [{"top_eV": 2.69, "neighbours_at_the_top_Å": "O 1.93, O 2.01, O 2.34, O 2.43, O 2.44, Ca 3.07", "next_site_eV": 0.99, "neighbours_there_Å": "O 2.01, O 2.04, O 2.06, O 2.09", "guest_moves_Å": 2.7, "film's_largest_move_Å": 1.7, "lesser_sites_passed": 5}, {"top_eV": 2.79, "top_is": "the highest point of a pull or a band, as no saddle converged", "neighbours_at_the_top_Å": "O 2.05, O 2.09, O 2.16, O 2.46, O 2.74", "next_site_eV": 0.44, "neighbours_there_Å": "O 2.03, O 2.05, O 2.10, O 2.10", "guest_moves_Å": 2.7, "film's_largest_move_Å": 1.7, "lesser_sites_passed": 2}, {"top_eV": 2.43, "neighbours_at_the_top_Å": "O 2.01, O 2.03, O 2.09, O 2.49, Mg 2.80", "next_site_eV": 1.03, "neighbours_there_Å": "O 1.99, O 2.04, O 2.09, O 2.12, Mg 2.75", "guest_moves_Å": 2.8, "film's_largest_move_Å": 1.3, "lesser_sites_passed": 3}, {"top_eV": 3.01, "neighbours_at_the_top_Å": "O 2.06, O 2.07, O 2.14, O 2.34, O 2.55", "next_site_eV": 1.07, "neighbours_there_Å": "O 2.01, O 2.03, O 2.11, O 2.11, Mg 2.65, Ca 3.15", "guest_moves_Å": 6.1, "film's_largest_move_Å": 1.1, "lesser_sites_passed": 11}, {"top_eV": 2.29, "neighbours_at_the_top_Å": "O 2.01, O 2.03, O 2.11, O 2.12, Ca 2.91", "next_site_eV": 1.15, "neighbours_there_Å": "O 2.03, O 2.05, O 2.06, O 2.13, Ca 2.92", "guest_moves_Å": 0.1, "film's_largest_move_Å": 2.6, "lesser_sites_passed": 1}, {"top_eV": 2.87, "neighbours_at_the_top_Å": "O 1.85, O 1.93, Ca 3.08", "next_site_eV": 2.05, "neighbours_there_Å": "O 1.89, O 1.96, O 2.07", "guest_moves_Å": 1.9, "film's_largest_move_Å": 0.9, "lesser_sites_passed": 1}], "film's_bonds_changed_at_the_end": {"broken": {"Ca–O": 10, "Mg–O": 7}, "made": {"Ca–O": 11, "Mg–O": 6}}, "lasting_change_in_the_film_eV": 0.34}}}, "run_times": ["further relaxations at one charge, in r²SCAN at the searches' cutoff, in our DFT code, 2 runs (111 atoms): 146 to 180 s each on one H100.", "a stretch of the search for hops, in r²SCAN at the searches' cutoff, in our DFT code, 7 runs (111 atoms): 695 to 3,673 s each on one H100.", "searches for saddles and their ends with a learned potential, and not DFT, 6 runs (111 atoms): 502 to 813 s each on one shared H100.", "saddles from proposed paths, in r²SCAN at the searches' cutoff, in our DFT code, 3 runs (111 atoms): 371 to 586 s each on one H100.", "bands that could complete a lower chain, in r²SCAN at the searches' cutoff, in our DFT code (111 atoms): 89 s on one H100.", "single points in r²SCAN, with the search for lower states, in our DFT code, 9 runs (110 to 111 atoms): 102 to 847 s each on 8 vCPUs (AMD EPYC 9755).", "single points in r²SCAN, then r²SCAN+rVV10, then PBEsol, with the search for lower states, in our DFT code, 5 runs (111 atoms): 164 to 610 s each on 8 vCPUs (AMD EPYC 9755).", "single points in HSE06, then DD-PBE0, with the search for lower states, in our DFT code, 5 runs (111 atoms): 33 to 55 s each on one H100.", "relaxations of the film with the guest taken out, in r²SCAN at the searches' cutoff, in our DFT code, 3 runs (110 atoms): 273 to 523 s each on 4 vCPUs (AMD EPYC 9755)."]}